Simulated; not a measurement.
{"material": "amorphous SiO₂/largely crystalline HfO₂ with an oxide layer of 50% Ac and 50% Hg", "family": "dipole layers between amorphous silica and largely crystalline hafnia", "design": {"dopant": "Hg", "codopant": "Ac", "share": 50}, "added_cations_1e14_per_cm2": {"Ac": 3.63, "Hg": 3.63}, "method": "Learned potentials made this structure. NEP89 quenched the two films, and PET-MAD relaxed them, and then, with every mass set to 25 u, melted the middle of the stack at 5000 K, held it at 3200 K for 4.5 ps, cooled it to 1400 K in 9 ps and then to 100 K, and relaxed it. r²SCAN at 500 eV (PAW, Γ point, dipole correction) then relaxed it for up to 12 steps, towards 0.12 eV/Å. Atoms tagged 0 stayed where the potentials put them, and those tagged 2 moved as one body. The undoped stacks' and crystalline oxides' values were calculated beforehand in the DFT code, with the same PAW files. A threshold shift is the vacuum step of a blank, which is the same stack with a layer of HfO₂, less this stack's.", "check_against_measurements": "This method missed its check: for six elements, differences between mean shifts were 0.32 V off, where 0.25 was allowed and predicting no change gives 0.44. That supports a large change's direction, and not its size. The other quantities are unchecked. No measured shift was compared for Ac. No measured shift was compared for Hg.", "limits": "There is no silicon channel, gate metal or fixed charge, and the layer was put at the interface by hand. The potentials have no explicit long-range electrostatics. PET-MAD's energies favour large dipoles more than r²SCAN's do, so it probably exaggerates differences between layers. The slab's free faces can set its gap. The melt's height is fixed by an assumed volume for each oxide, which the added thickness mostly repeats.", "note": "This is one small glass. Its step scatters from glass to glass by 0.6 to 1.2 V, depending on the layer, so only the mean of many is a prediction. A state's shares are as the DFT code divides it among the atoms, and another division would give other shares.", "zero_of_the_shifts": "The blank only adds HfO₂ to HfO₂, which should shift nothing, yet its vacuum step lies 0.26 ± 0.05 V from that of the stack with no layer, for an unknown cause. So the zero of these shifts is unsure by about that much, and those from the blank were mostly more negative than the measured ones.", "r2SCAN": {"vacuum_step_hafnia_less_silica_eV": -0.815, "slab_gap_eV": 2.786, "highest_filled_state_shares": {"O": 0.93, "Si": 0.0, "Hf": 0.05, "Hg": 0.02, "Ac": 0.0}, "lowest_empty_state_shares": {"O": 0.51, "Si": 0.0, "Hf": 0.11, "Hg": 0.37, "Ac": 0.01}, "threshold_shift_V": -0.647, "largest_force_left_eV_per_angstrom": 0.284, "dopants": {"Ac": {"effective_coordination_number": 6.15, "oxygen_bond_angstrom": 2.562, "share_of_its_oxygens_on_Si": 0.32, "share_of_its_oxygens_on_Hf": 0.79}, "Hg": {"effective_coordination_number": 2.35, "oxygen_bond_angstrom": 2.071, "share_of_its_oxygens_on_Si": 0.3, "share_of_its_oxygens_on_Hf": 0.7}}, "Si_O_Si_bridges": 43, "oxygens_on_one_Si": 11, "O_O_bonds": 0}, "structure_from_the_learned_potentials": {"cell_angstrom": [10.5, 10.5, 29.0], "elements": "O Si O O O O O O O O O O O Si Si Si O O Si Si O O O O Si Si O Si Si O Si O Si O O O O Si O Si Si O O O Si O O O O O Si O O O O O O O Si O Si O Si O O Si Si Si Si O O O Hf O O Hf Hf O O O O O O O O O O O O Hf O O O Hf O Hf O O O O O O Hf O Hf O O Hf Hf Hf O O Hf O O O Hf Hf O O O O Hf O Hf Hf O Hf O Hf O Hf O O Hf Hf O O O Hf O O O Hf Hg Ac O O O O O O Hg O Ac Hg Hg O Ac O O Ac", "tags": "011001110001000011001101111100011001001110000010100101100001111000110011111211222221112122211112112122211122112122221122112121221122211222111212111111111111111111", "positions_angstrom": [[9.02, 7.674, 5.953], [7.448, 8.128, 11.964], [2.793, 4.369, 14.085], [6.569, 7.898, 8.563], [5.704, 0.952, 7.605], [3.468, 8.521, 12.074], [5.857, 7.93, 11.83], [2.68, 1.844, 9.49], [7.184, 9.766, 6.015], [5.627, 4.313, 5.387], [6.888, 3.154, 7.272], [1.222, 3.37, 11.012], [9.786, 10.264, 5.913], [10.114, 6.482, 6.291], [3.222, 9.884, 6.233], [6.782, 3.162, 5.643], [7.681, 9.397, 12.955], [0.533, 1.552, 13.628], [4.653, 4.762, 6.653], [9.652, 3.538, 5.928], [5.862, 5.94, 10.349], [1.194, 6.034, 10.647], [3.261, 10.345, 7.785], [5.758, 2.301, 9.695], [4.787, 6.834, 11.277], [2.451, 6.141, 9.579], [2.075, 9.84, 10.07], [9.612, 1.611, 14.399], [9.175, 4.836, 8.55], [6.327, 1.685, 5.153], [5.993, 0.391, 6.081], [6.937, 10.369, 9.771], [3.158, 9.92, 11.303], [0.166, 2.249, 5.786], [3.303, 5.57, 6.228], [0.056, 9.56, 12.592], [5.41, 5.811, 7.618], [2.508, 6.942, 6.645], [4.5, 0.054, 10.681], [3.994, 4.314, 12.97], [7.61, 9.0, 9.204], [2.224, 7.022, 8.238], [3.272, 8.268, 6.153], [9.987, 6.098, 7.883], [8.67, 9.215, 6.444], [1.891, 0.118, 5.612], [8.219, 7.022, 12.868], [4.352, 3.371, 7.489], [8.618, 7.845, 15.679], [10.084, 5.055, 5.481], [0.534, 0.724, 6.315], [9.611, 4.482, 10.069], [1.067, 7.062, 5.934], [2.468, 0.394, 12.418], [1.065, 6.588, 17.226], [8.748, 9.251, 8.065], [8.274, 3.358, 5.072], [9.363, 3.619, 7.511], [5.638, 2.512, 8.078], [3.719, 3.386, 11.624], [5.896, 0.87, 10.55], [4.225, 5.875, 12.448], [0.326, 4.703, 11.148], [4.597, 10.316, 5.513], [0.81, 0.624, 7.945], [6.348, 6.304, 8.818], [2.687, 3.228, 10.351], [1.098, 0.074, 13.23], [2.168, 0.381, 8.835], [7.698, 5.417, 8.814], [8.199, 8.268, 10.536], [2.882, 4.569, 9.395], [10.429, 7.824, 18.428], [1.911, 8.859, 18.226], [7.314, 8.743, 20.315], [2.056, 0.868, 23.496], [1.932, 10.202, 19.776], [0.246, 8.826, 20.245], [3.806, 7.267, 23.927], [3.805, 10.074, 23.868], [7.304, 10.076, 23.876], [7.307, 2.018, 23.926], [3.806, 4.825, 23.873], [5.029, 7.492, 18.679], [0.368, 7.104, 14.17], [3.241, 5.289, 18.601], [9.046, 4.871, 21.92], [4.858, 0.728, 18.883], [9.055, 7.593, 22.112], [9.055, 0.871, 23.498], [5.554, 10.119, 21.914], [9.848, 2.516, 15.736], [1.793, 3.545, 17.274], [5.563, 9.448, 19.581], [7.269, 0.885, 19.759], [2.056, 6.119, 23.5], [9.322, 6.386, 19.192], [7.269, 3.715, 20.275], [9.045, 10.12, 21.914], [6.986, 1.945, 15.588], [7.304, 4.827, 23.881], [5.555, 4.871, 21.919], [5.557, 0.87, 23.5], [8.939, 3.802, 17.918], [5.799, 2.327, 19.69], [3.682, 9.106, 20.295], [3.806, 2.015, 23.926], [0.307, 3.456, 22.4], [9.092, 4.558, 19.745], [2.201, 3.498, 19.225], [2.054, 4.867, 21.918], [6.355, 5.191, 16.633], [3.808, 8.705, 22.397], [2.057, 2.34, 22.108], [5.556, 7.592, 22.114], [2.053, 10.116, 21.913], [2.987, 7.087, 17.787], [9.373, 8.496, 14.049], [0.304, 10.075, 23.866], [0.307, 7.267, 23.926], [6.228, 9.546, 17.654], [10.484, 0.733, 19.383], [0.306, 8.704, 22.396], [8.5, 4.706, 14.921], [7.306, 3.461, 22.403], [8.808, 10.153, 19.805], [7.307, 7.269, 23.928], [3.807, 3.456, 22.4], [0.37, 3.715, 20.156], [7.654, 3.717, 16.437], [0.308, 2.016, 23.925], [9.055, 6.121, 23.503], [5.558, 2.343, 22.114], [3.898, 6.778, 16.134], [5.756, 0.842, 16.847], [5.557, 6.12, 23.504], [9.056, 2.344, 22.112], [0.305, 4.825, 23.871], [10.178, 4.784, 12.598], [7.048, 0.652, 13.841], [4.062, 3.344, 20.229], [2.056, 7.59, 22.11], [6.063, 2.792, 17.778], [7.306, 8.71, 22.4], [5.233, 5.892, 20.033], [7.73, 4.484, 12.717], [6.346, 1.242, 12.052], [2.362, 1.518, 19.192], [1.407, 9.807, 14.679], [4.029, 1.676, 16.333], [5.827, 10.191, 15.097], [3.655, 7.035, 10.154], [1.964, 7.606, 13.07], [8.48, 2.232, 13.416], [6.393, 7.628, 16.274], [10.464, 1.73, 17.601], [2.701, 0.436, 15.634], [5.377, 3.946, 13.739], [4.152, 4.183, 16.238], [8.992, 0.126, 14.713], [9.102, 9.177, 18.085], [0.472, 4.951, 15.216]]}, "structure_after_r2SCAN": {"cell_angstrom": [10.5, 10.5, 29.0], "elements": "O Si O O O O O O O O O O O Si Si Si O O Si Si O O O O Si Si O Si Si O Si O Si O O O O Si O Si Si O O O Si O O O O O Si O O O O O O O Si O Si O Si O O Si Si Si Si O O O Hf O O Hf Hf O O O O O O O O O O O O Hf O O O Hf O Hf O O O O O O Hf O Hf O O Hf Hf Hf O O Hf O O O Hf Hf O O O O Hf O Hf Hf O Hf O Hf O Hf O O Hf Hf O O O Hf O O O Hf Hg Ac O O O O O O Hg O Ac Hg Hg O Ac O O Ac", "tags": "011001110001000011001101111100011001001110000010100101100001111000110011111211222221112122211112112122211122112122221122112121221122211222111212111111111111111111", "positions_angstrom": [[9.02, 7.674, 5.953], [7.567, 8.189, 12.027], [2.793, 4.416, 13.923], [6.569, 7.898, 8.563], [5.704, 0.952, 7.605], [3.677, 8.444, 11.925], [5.994, 7.854, 11.978], [2.692, 1.841, 9.453], [7.184, 9.766, 6.015], [5.627, 4.313, 5.387], [6.888, 3.154, 7.272], [1.244, 3.39, 10.946], [9.786, 10.264, 5.913], [10.114, 6.482, 6.291], [3.222, 9.884, 6.233], [6.782, 3.162, 5.643], [7.774, 9.504, 12.945], [0.63, 1.585, 13.359], [4.653, 4.762, 6.653], [9.652, 3.538, 5.928], [5.91, 6.011, 10.372], [1.292, 6.055, 10.636], [3.261, 10.345, 7.785], [5.798, 2.328, 9.672], [4.798, 6.962, 11.274], [2.528, 6.146, 9.557], [2.129, 9.83, 10.065], [9.743, 1.734, 14.188], [9.175, 4.836, 8.55], [6.327, 1.685, 5.153], [5.993, 0.391, 6.081], [6.981, 10.377, 9.738], [3.27, 9.88, 11.24], [0.166, 2.249, 5.786], [3.303, 5.57, 6.228], [0.162, 9.532, 12.501], [5.41, 5.811, 7.618], [2.508, 6.942, 6.645], [4.572, 0.06, 10.608], [4.008, 4.354, 12.844], [7.624, 8.985, 9.211], [2.224, 7.022, 8.238], [3.272, 8.268, 6.153], [9.987, 6.098, 7.883], [8.67, 9.215, 6.444], [1.891, 0.118, 5.612], [8.386, 7.163, 12.974], [4.352, 3.371, 7.489], [9.111, 7.983, 15.891], [10.084, 5.055, 5.481], [0.534, 0.724, 6.315], [9.652, 4.528, 10.057], [1.067, 7.062, 5.934], [2.62, 0.248, 12.439], [1.078, 6.892, 16.99], [8.748, 9.251, 8.065], [8.274, 3.358, 5.072], [9.363, 3.619, 7.511], [5.638, 2.512, 8.078], [3.764, 3.385, 11.524], [5.954, 0.893, 10.5], [4.139, 5.93, 12.333], [0.394, 4.747, 11.127], [4.597, 10.316, 5.513], [0.81, 0.624, 7.945], [6.348, 6.304, 8.818], [2.705, 3.241, 10.289], [1.174, 0.07, 13.156], [2.168, 0.381, 8.835], [7.698, 5.417, 8.814], [8.223, 8.271, 10.546], [2.906, 4.571, 9.323], [10.241, 8.269, 17.739], [1.879, 9.302, 17.748], [7.359, 9.239, 19.954], [2.071, 1.326, 23.125], [1.888, 10.547, 19.391], [0.218, 9.243, 19.818], [3.82, 7.725, 23.557], [3.82, 10.532, 23.498], [7.318, 10.534, 23.505], [7.322, 2.475, 23.556], [3.82, 5.283, 23.503], [5.046, 7.821, 18.281], [0.545, 7.255, 14.093], [3.215, 5.673, 18.317], [9.06, 5.329, 21.549], [4.997, 1.022, 18.65], [9.069, 8.051, 21.741], [9.069, 1.329, 23.128], [5.569, 10.577, 21.544], [10.033, 2.65, 15.49], [1.802, 3.887, 17.028], [5.546, 9.66, 19.231], [7.497, 1.547, 19.354], [2.07, 6.577, 23.13], [9.196, 6.911, 18.751], [7.249, 4.245, 19.885], [9.059, 10.578, 21.543], [7.116, 2.136, 15.435], [7.318, 5.285, 23.511], [5.569, 5.329, 21.548], [5.571, 1.328, 23.129], [9.033, 4.26, 17.547], [5.849, 2.691, 19.388], [3.637, 9.423, 19.916], [3.82, 2.473, 23.555], [0.321, 3.914, 22.029], [9.082, 5.086, 19.369], [2.188, 3.852, 18.955], [2.068, 5.325, 21.547], [6.351, 5.546, 16.406], [3.822, 9.163, 22.026], [2.071, 2.798, 21.738], [5.57, 8.05, 21.744], [2.068, 10.574, 21.542], [2.928, 7.485, 17.476], [9.564, 8.64, 14.058], [0.318, 10.533, 23.495], [0.321, 7.725, 23.555], [6.334, 9.836, 17.377], [10.564, 1.279, 19.314], [0.321, 9.162, 22.025], [8.439, 4.837, 14.706], [7.32, 3.918, 22.032], [8.87, 10.649, 19.445], [7.322, 7.727, 23.558], [3.821, 3.914, 22.029], [0.347, 4.21, 19.809], [7.587, 4.014, 16.253], [0.322, 2.474, 23.554], [9.069, 6.579, 23.132], [5.572, 2.801, 21.743], [3.866, 7.168, 15.829], [5.782, 1.13, 16.607], [5.571, 6.578, 23.133], [9.07, 2.802, 21.741], [0.319, 5.283, 23.5], [10.242, 4.868, 12.559], [7.158, 0.813, 13.73], [4.079, 3.743, 19.89], [2.07, 8.048, 21.74], [5.972, 3.15, 17.465], [7.32, 9.168, 22.029], [5.167, 6.154, 19.604], [7.758, 4.574, 12.496], [6.408, 1.321, 11.967], [2.427, 1.86, 18.825], [1.345, 9.917, 14.677], [4.042, 1.911, 16.061], [5.836, 10.416, 14.898], [3.776, 7.044, 10.01], [2.198, 7.619, 13.091], [8.597, 2.346, 13.218], [6.365, 7.917, 15.969], [10.471, 2.004, 17.402], [2.651, 0.609, 15.602], [5.421, 4.058, 13.578], [4.109, 4.466, 16.035], [9.109, 0.27, 14.574], [9.252, 9.984, 17.646], [0.396, 5.1, 15.18]]}, "run_times": ["melt and quench of 2 cells with the learned potential PET-MAD, 64 runs (162 atoms): 2,187 to 12,971 s each on 4 vCPUs (AMD EPYC, Intel Xeon).", "r²SCAN relaxation, 117 runs (162 atoms): 395 to 4,771 s each on 16 vCPUs (AMD EPYC, Intel Xeon).", "HSE06 single point (162 atoms): 1,364 s on 16 vCPUs (AMD EPYC)."]}